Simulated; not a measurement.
{"formula": "Fe6RhPt", "space_group": "P4/mmm", "property": "plasma frequency and Fermi velocity", "method": {"name": "r²SCAN", "program": "The DFT code and BoltzTraP2 26.3.1", "known_error": "In our tests on 28 metals, its plasma frequencies missed the measured ones by 13% in the median and were mostly too high, most of all in the magnets Fe and FeSn, at 1.7 and 2.6 times the measured."}, "notes": ["BoltzTraP2 interpolated the bands from 1248 irreducible k-points. The sums over the Fermi surface are at 300 K, without spin–orbit coupling. The plasma frequency is Drude's, unscreened. All electrons are taken to have one mean free path λ, which isn't calculated. Correlations that make electrons heavier are left out.", "These are the figures of the magnetic order that is given, and can change much with that order.", "The remaining notes are on the crystal's structure and ground state.", "r²SCAN puts the magnetic metals Cr, Fe and Co too low in energy beside many of their compounds, so one that has been made can seem unstable, most of all where that element is among its competing phases.", "The magnetic orders were compared without spin–orbit coupling, which is strong on Rh, and can change which is lowest.", "r²SCAN can give a metal moments that are too large, or that the real one lacks, and can choose the wrong order."], "caution": "The crystal's structure or ground state is in some doubt; see the notes after the results.", "structure": {"cell": {"a": 5.888, "c": 2.957}, "sites": [["Fe", "2e", 0, 0.5, 0.5], ["Fe", "4j", 0.247, 0.247, 0], ["Rh", "1b", 0, 0, 0.5], ["Pt", "1d", 0.5, 0.5, 0.5]], "relaxed_in": "r²SCAN", "starting_structure": "a calculated one from the Alexandria database"}, "values": {"plasma_frequency_eV": 5.51, "rms_fermi_velocity_1e5_m_per_s": 5.31, "resistivity_times_mean_free_path_1e-16_ohm_m2": 11.5, "lowest_plasma_frequency_eV": 5.42, "highest_plasma_frequency_eV": 5.68, "resistivity_times_mean_free_path_along_best_axis_1e-16_ohm_m2": 9.39, "resistivity_times_mean_free_path_along_worst_axis_1e-16_ohm_m2": 13.0, "spin_polarisation_of_current_percent": 67}, "ground_state": {"method": "r²SCAN", "program": "dft", "energy_above_hull_meV_per_atom": 26, "magnetic_order": "ferromagnetic"}, "notes_on_the_results": {"notes": ["The plasma frequency is 5.42 eV in the ab plane and 5.68 along c, with a root mean square of 5.51.", "The resistivity times λ is 13.0 × 10⁻¹⁶ Ω m² in the ab plane and 9.39 along c, with a harmonic mean of 11.5.", "The mean plasma frequency is 5.04 eV for the majority spin and 2.23 eV for the minority spin, which add in squares. In these sums the two spins have 0.13 and 0.40 states per eV and atom, with root-mean-square velocities of 9.81 and 2.47 × 10⁵ m/s. With one relaxation time, the current's spin polarisation is 67%, in favour of the majority spin.", "The remaining notes are on the crystal's structure and ground state.", "Another structure of this formula, one built by analogy with a form of Mn₆RhPt, in space group P4/mmm too but with its atoms arranged differently, lies 7 meV per atom below the crystal."]}, "run_times": {"this_property": ["r²SCAN single point with band energies, 10 runs (8 atoms, 792 k-points, spin-polarised): from 14 s (bands at 90 k-points) to 25 s (bands at 320 k-points) on 16 vCPUs (AMD EPYC), summing to 3.1 min.", "BoltzTraP2, band interpolation and Boltzmann transport, 4 runs (8 atoms): from 22 s (16 bands, 483 irreducible k-points) to 42 s (17 bands, 1,248 irreducible k-points) on 4 vCPUs (AMD EPYC), summing to 2.0 min.", "Together these used 57 vCPU-minutes."]}}